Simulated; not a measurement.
{"formula": "KWO2F3", "space_group": "Imma", "property": "band gap under pressure", "method": {"name": "r²SCAN, from cells of slightly less and more volume with the shape and atoms relaxed, at 0 K", "program": "dft", "known_error": "In our tests of r²SCAN on nine mostly stiff crystals without moments, the gap's dE/d ln V was on average 1.0 eV from the measured one and its dE/dP 7 meV per GPa, though a soft crystal's error per GPa can be many times that."}, "notes": ["The slopes leave out spin–orbit coupling, which can change them.", "The remaining notes are on the crystal's structure and ground state.", "In a wide-gap oxide of Ti, V, Nb, Ta, Mo or W, the gap in r²SCAN is typically 0 to 15% below the measured edge of absorption, by our tests.", "With spin–orbit coupling a gap in r²SCAN is usually too narrow, so it needn't be nearer the real one than the gap without."], "caution": "Some of these results are doubtful; see the notes after them.", "values": {"gap_slope_with_pressure_meV_per_GPa": 4.5, "gap_slope_with_log_volume_eV": -0.12, "least_direct_gap_slope_with_log_volume_eV": -0.09, "hydrostatic_bulk_modulus_GPa": 25.7}, "structure": {"cell": {"a": 5.522, "b": 6.3, "c": 13.047}, "sites": [["K", "4e", 0, 0.25, 0.6316], ["W", "4e", 0, 0.25, 0.1244], ["O", "8i", 0.2412, 0.25, 0.0416], ["F", "4c", 0.25, 0.25, 0.25], ["F", "8h", 0, 0.0426, 0.838]], "relaxed_in": "r²SCAN", "starting_structure": "a calculated one, made by putting other elements into a structure from the Materials Project or the Crystallography Open Database and relaxing it with the learned potential PET-OMat"}, "ground_state": {"method": "r²SCAN", "program": "dft", "energy_above_hull_meV_per_atom": 18, "band_gap_eV": 4.58, "band_gap_with_spin_orbit_eV": 4.44, "magnetic_order": "none"}, "notes_on_the_results": {"notes": ["With 2% less and more volume (steps of 0.02 in ln V), and the shape and atoms relaxed, the pressure changes by +0.55 and −0.47 GPa, which is a bulk modulus of 25.7 GPa. Each 1% of volume changes a by 0.23%, b by 0.37% and c by 0.41%.", "The r²SCAN gap changes by +3 meV when squeezed and by −2 meV when stretched, so dE/d ln V is −0.12 eV and dE/dP is 4.5 meV per GPa.", "The least direct gap changes by +2 meV when squeezed and by −2 meV when stretched, so its dE/d ln V is −0.09 eV and its dE/dP is 3.5 meV per GPa.", "Its elastic constants didn't settle whether the structure is mechanically stable, and these results are for it with its symmetry kept.", "A slope of under 1 eV in the volume is within the method's error, so even its sign is unsure."]}, "run_times": {"this_property": ["r²SCAN relaxation in a fixed cell, 8 runs (14 atoms, 160 k-points): from 10 s (2 steps) to 19 s (6 steps) on 16 vCPUs (Intel Xeon), summing to 1.7 min.", "r²SCAN single point with band energies, 3 runs (14 atoms, 48 k-points, bands at 34 k-points): 14 to 15 s each on 4 vCPUs (Intel Xeon), summing to 44 s.", "Together these used 30 vCPU-minutes."]}}